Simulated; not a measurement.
{"formula": "CsGdP4O12", "space_group": "P2_1/c", "property": "Mössbauer parameters", "of": {"nucleus": "155Gd"}, "method": {"name": "r²SCAN", "program": "dft", "known_error": "In our tests its isomer shifts missed 17 measured ones by 0.02 mm/s on average, of a range of 0.7."}, "notes": ["The parameters are for atoms at rest. Velocities are for the γ ray of 86.5 keV. The coupling is eQVzz, for the ground level's tabulated quadrupole moment Q of +1270 mb (Stone, IAEA, INDC(NDS)-0833, 2021).", "The isomer shift is against a source in SmPd₃, from the density at the nucleus by a straight line that is fitted to the measured shifts of 17 sites. Thirteen of those sites are in closely related silicides, and none is in an oxide. In our tests on three metals, Vzz was 0.4 to 1.6 times the measured one.", "Spin–orbit coupling is left out, which can move the gradients at and beside Gd. In our tests it moved some heavy elements' by next to nothing, and Bi's in Bi₂Se₃ by over half.", "The gradients are those of the magnetic state, whose order, uneven filling of the orbitals or slight distortion can give a site a gradient or an asymmetry that the structure's symmetry forbids.", "The remaining notes are on the crystal's structure and ground state.", "The gap in r²SCAN is typically 20 to 30% too narrow, by our tests.", "r²SCAN can choose the wrong magnetic order, or give one to a crystal that really has none."], "caution": "The crystal's structure or ground state is in some doubt; see the notes after the results.", "structure": {"cell": {"a": 10.361, "b": 8.957, "c": 12.936, "beta": 123.73}, "sites": [["Cs", "4e", 0.222, 0.0635, 0.0407], ["Gd", "4e", 0.3167, 0.7266, 0.8189], ["P", "4e", 0.0311, 0.0279, 0.2862], ["P", "4e", 0.1994, 0.6071, 0.0266], ["P", "4e", 0.3273, 0.174, 0.3676], ["P", "4e", 0.3876, 0.0926, 0.7422], ["O", "4e", 0.0426, 0.5434, 0.9055], ["O", "4e", 0.0775, 0.583, 0.7263], ["O", "4e", 0.125, 0.5963, 0.2937], ["O", "4e", 0.1599, 0.1581, 0.3478], ["O", "4e", 0.1618, 0.7095, 0.0971], ["O", "4e", 0.2678, 0.0485, 0.5998], ["O", "4e", 0.2797, 0.207, 0.7582], ["O", "4e", 0.2985, 0.665, 0.9856], ["O", "4e", 0.3721, 0.0324, 0.3355], ["O", "4e", 0.4232, 0.5396, 0.3235], ["O", "4e", 0.4305, 0.2454, 0.4909], ["O", "4e", 0.4816, 0.6778, 0.7455]], "relaxed_in": "r²SCAN", "starting_structure": "a measured one from the Crystallography Open Database"}, "values": {"sites": {"Gd": {"isomer_shift_mm_per_s": 0.62, "quadrupole_coupling_mm_per_s": 5.22, "Vzz_1e21_V_per_m2": 11.9, "asymmetry": 0.76, "Vzz_axis": "at 54° to its shortest bond (to O)"}}}, "ground_state": {"method": "r²SCAN", "program": "dft", "energy_above_hull_meV_per_atom": 0, "magnetic_order": "ferromagnetic", "kind_of_order_is_decided_in_this_method": false}, "notes_on_the_results": {"notes": ["No hyperfine field is given, since in our tests at Eu and Gd its contact part was 3 to 8 times the whole measured field.", "The remaining notes are on the crystal's structure and ground state.", "The magnetic order is undecided, since the lowest states are too close to rank with confidence."]}, "run_times": {"this_property": ["r²SCAN single point with electric field gradients (72 atoms, 48 k-points, spin-polarised): 3.5 min on 16 vCPUs (AMD EPYC)."]}}